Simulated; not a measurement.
{"formula": "HfGeO4", "space_group": "I4_1/a", "property": "elastic stiffness", "method": {"name": "r²SCAN, from the stresses under strains of about 1% with the atoms relaxed, at 0 K", "program": "our DFT code", "known_error": "In our tests of r²SCAN on semiconductors and insulators without moments, the bulk modulus was typically 6% from the measured one (167 crystals), and the shear modulus 4%, mostly too high (57)."}, "notes": ["The constants are the independent ones, in Voigt's notation, with x along a and y in the plane of a and b.", "The first three moduli are a polycrystal's, as Hill's means of Reuss's and Voigt's bounds, and they give the sound speeds and the Debye temperature. The hydrostatic bulk modulus is a single crystal's, in the limit of zero pressure. The minimum conductivity is Cahill's estimate of what vibrations alone would carry in the same solid fully disordered, at high temperature, and isn't the crystal's.", "An elastically stable crystal can still have unstable vibrations.", "The values leave out spin–orbit coupling.", "The remaining notes are on the crystal's structure and ground state.", "The gap in r²SCAN is typically 20 to 30% too narrow, by our tests."], "values": {"bulk_modulus_GPa": 238, "shear_modulus_GPa": 104, "young_modulus_GPa": 272, "poisson_ratio": 0.31, "elastically_stable": true, "elastic_constants_GPa": {"C11": 443, "C12": 183, "C13": 144, "C33": 341, "C44": 84.1, "C66": 114, "C16": 24.7}, "density_g_per_cm3": 8.44, "hydrostatic_bulk_modulus_GPa": 235, "bulk_modulus_bounds_GPa": [235, 241], "shear_modulus_bounds_GPa": [101, 107], "universal_anisotropy_index": 0.3, "bulk_over_shear_modulus": 2.29, "young_moduli_along_x_y_z_GPa": [334, 334, 275], "linear_compressibilities_along_x_y_z_per_TPa": [1.15, 1.15, 1.96], "longitudinal_sound_speed_km_per_s": 6.68, "transverse_sound_speed_km_per_s": 3.51, "mean_sound_speed_km_per_s": 3.93, "debye_temperature_K": 537, "minimum_lattice_thermal_conductivity_W_per_m_K": 1.6}, "measured": ["The measured bulk modulus is 242 GPa, by x-ray diffraction under pressure, on a powder (Panchal et al., Journal of Physics: Condensed Matter, 2006).", "Crystals usually soften as they warm, so a modulus that is measured at room temperature tends to lie below the true one at 0 K.", "Measured: bulk modulus 242 GPa."], "structure": {"origin_choice": 2, "cell": {"a": 4.854, "c": 10.52}, "sites": [["Hf", "4a", 0, 0.25, 0.125], ["Ge", "4b", 0, 0.25, 0.625], ["O", "16f", 0.1725, 0.0182, 0.2933]], "relaxed_in": "r²SCAN", "starting_structure": "a measured one from the Crystallography Open Database"}, "ground_state": {"method": "r²SCAN", "program": "our DFT code", "energy_above_hull_meV_per_atom": 0, "magnetic_order": "none"}, "notes_on_the_results": {"notes": ["The remaining notes are on the crystal's structure and ground state.", "An estimate puts this formula's other structure higher. It rests on a stored DFT result in VASP's r²SCAN+D4, shifted by a fit to the scale of our DFT code's r²SCAN. Only the shift depends on a structure that a learned potential relaxed."]}, "run_times": {"this_property": ["Our DFT code, r²SCAN relaxation in a fixed cell for the elastic constants, 4 runs (12 atoms, 144 k-points, 5 steps): 13 to 28 s each on 16 vCPUs, summing to 84 s.", "Our DFT code, r²SCAN relaxation in a fixed cell for the elastic constants (12 atoms, 144 k-points, 1 step): 6 s on 4 vCPUs (AMD EPYC).", "Together these used 23 vCPU-minutes."]}}